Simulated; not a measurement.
{"formula": "BiFeO3", "space_group": "R-3", "property": "altermagnetism and spin splitting", "method": {"name": "r²SCAN+U (U = 2.5 eV on Fe)", "program": "dft", "known_error": "Its classing of a given order agreed with a second analysis for all 137 antiferromagnets in our tests, so it is as sure as the calculated order and structure."}, "notes": ["The values leave out spin–orbit coupling.", "The remaining notes are on the crystal's structure and ground state.", "In our tests on oxides, the gap in r²SCAN with a U missed measured ones by 0.5 eV on average, and was about as often too wide as too narrow.", "r²SCAN+U can choose the wrong magnetic order, or give one to a crystal that really has none."], "caution": "The crystal's structure or ground state is in some doubt; see the notes after the results.", "structure": {"cell": {"a": 5.206, "c": 19.946}, "sites": [["Bi", "6c", 0, 0, 0.1047], ["Fe", "6c", 0, 0, 0.3337], ["O", "18f", 0.0007, 0.3541, 0.9444]], "relaxed_in": "r²SCAN+U (U = 2.5 eV on Fe)", "starting_structure": "a calculated one from the Open Quantum Materials Database"}, "values": {"is_altermagnet": false, "largest_spin_moment_within_a_sphere_μB": 4.01}, "measured": ["Measured on BiFeO3 (R3c): ordered moment 3.75 μB (for Fe).", "Measured on FeBiO3 (R3c): ordered moment 3.9 μB (for Fe, give or take 0.2, including the spin that spreads onto neighbouring oxygen, at 5 K, by inelastic neutron scattering, on a single crystal).", "Measured on BiFeO3 (rhombohedrally distorted perovskite, R3c): ordered moment 4.11 μB (single crystal, for Fe)."], "ground_state": {"method": "r²SCAN+U", "program": "dft", "energy_above_hull_meV_per_atom": 72, "magnetic_order": "antiferromagnetic"}, "notes_on_the_results": {"notes": ["In the calculated order, spins are opposed in 1/3 of the Fe–Fe pairs at 3.01 Å. The real crystal's pattern can be another.", "It isn't an altermagnet, since a translation takes one spin's atoms to the other's, which makes the two spins' bands the same at every k-point. None of the orders that were searched is one.", "The remaining notes are on the crystal's structure and ground state.", "The crystal's relaxation moved far from the starting structure.", "Another structure of this formula, a measured one (COD 2102909) in space group R3c, lies 69 meV per atom below the crystal."]}}